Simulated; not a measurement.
{"formula": "MgHgTe2", "space_group": "I-42d", "property": "point defect", "of": {"defect": "Mg vacancy"}, "method": {"name": "HSE06 supercell at one k-point, with the atoms held where r²SCAN+rVV10 left them after a search in PBEsol, and corrected for its size", "program": "VASP 6.6.1, with our DFT code for the band gap and the permittivities, and pydefect 0.10.1 for the correction", "known_error": "This sort of defect wasn't checked systematically, but donors' levels deeper than 0.1 eV were 0.3 eV from measured ones on average, and anion vacancies' 0.5 eV; it binds localised holes less deeply than our study in r²SCAN, by up to 2 eV in the widest gaps."}, "notes": ["Charges from +4 to −2 were calculated, in a supercell of 48 atoms whose images lie 12.1 Å apart. There, at one mean-value k-point, away from Γ, VASP relaxed 31 defect structures with PBEsol, and then, with r²SCAN+rVV10, the best at each charge that the defect held. A relaxation stops, often at its first step in the second functional, once it is predicted to gain under 4 meV more in the first or 8 meV in the second, and that gain is counted. One that runs out of steps may have up to 50 meV left. The size correction (after Kumagai and Oba) uses a static permittivity of 12.3 to 13.8 by axis.", "At a charge of 0 or above, the vacancy's holes can bond the anions around it in many ways. So further starting structures brought those anions together, or moved one towards the empty site. The most promising new structures, if any, were also relaxed in r²SCAN+rVV10, and count where it finds them clearly lower. A still lower one isn't ruled out.", "The remaining notes are on the crystal's structure and ground state.", "The gap in r²SCAN+rVV10 is typically 20 to 30% too narrow, by our tests.", "With spin–orbit coupling a gap in r²SCAN+rVV10 is usually too narrow, so it needn't be nearer the real one than the gap without."], "caution": "Some of these results are doubtful; see the notes after them.", "structure": {"cell": {"a": 6.464, "c": 13.029}, "sites": [["Mg", "4a", 0, 0, 0], ["Hg", "4b", 0, 0, 0.5], ["Te", "8d", 0.2431, 0.25, 0.125]], "relaxed_in": "r²SCAN+rVV10", "starting_structure": "a calculated one from the Alexandria database"}, "values": {"host_band_gap_eV": 1.63, "stable_charges": [2, 0, -2], "further_charges_may_be_stable": true, "transition_levels": [{"charges": "+2/0", "above_valence_band_eV": 0.44, "below_conduction_band_eV": 1.19}, {"charges": "0/-2", "above_valence_band_eV": 0.76, "below_conduction_band_eV": 0.87}]}, "ground_state": {"method": "r²SCAN+rVV10", "program": "our DFT code", "energy_above_hull_meV_per_atom": 15, "magnetic_order": "none"}, "notes_on_the_results": {"notes": ["VASP then ran HSE06 on five of the defect's structures and on the perfect cell, with the atoms held. Those are the states that were stable in r²SCAN or might become so, and the hybrid hasn't tested any other charge. The valence-band top is the perfect cell's highest level, moved by r²SCAN's step from its k-point to the true top, and the gap of 1.6 eV is HSE06's by our DFT code. These values leave out spin–orbit coupling, which narrows the ground state's gap by 0.24 eV.", "As the Fermi level rises through the gap, the defect's charge goes from +2 to 0, then −2. (+2/0) lies 0.44 eV above the valence-band top and 1.19 eV below the conduction-band bottom. It takes more than one electron at once, and there the charge +1 lies at most 0.44 eV higher (which is what a free hole adds to the charge of 0), so the size of any negative U isn't known. (0/−2) lies 0.76 eV above the valence-band top and 0.87 eV below the conduction-band bottom. It takes more than one electron at once (negative U), and there the charge −1 lies 0.25 eV higher.", "Counting from the valence-band top, the study from r²SCAN+rVV10's energies, in the same gap, has (+2/0) at 0.32 eV; (0/−1) at 0.64 eV; (−1/−2) at 0.64 eV. That study's energy at a charge of −1 isn't plain r²SCAN's, whose self-interaction tends to spread a carrier. The trapped hole's energy is taken from its orbital, as calculated in the same structure without that carrier.", "At a charge of −2, its 4 nearest Te (at first 2.78 Å away) move about 0.3 Å inwards. At a charge of 0, its 4 nearest Te (at first 2.78 Å away) move by 0.2 to 0.6 Å inwards, and two Te have formed a bond of 2.84 Å. At a charge of +2, its 4 nearest Te (at first 2.78 Å away) move about 0.6 Å inwards, and 4 atoms have between them formed 2 Te–Te bonds of 2.84 Å.", "With self-interaction taken out, the study in r²SCAN traps a hole 0.64 eV from the valence-band top, at a charge of −1. Methods can differ by half an eV or more on such a carrier, even on one structure.", "Another form of this crystal is 3 meV per atom lower, so this one may be unstable to a distortion that this supercell can't hold."]}, "run_times": {"this_property": ["Our DFT code, r²SCAN single point, 2 runs (8 atoms): 9 s (32 k-points) and 13 s (147 k-points) on 4 vCPUs (AMD EPYC).", "Our DFT code, r²SCAN single point with band energies, 3 runs (8 atoms): from 9 s (32 k-points, bands at 3 k-points) to 14 s (75 k-points, bands at 4 k-points) on 4 vCPUs (AMD EPYC), summing to 36 s.", "Our DFT code, HSE06 single point (8 atoms, 75 k-points): 50 s on 16 vCPUs (AMD EPYC).", "Our DFT code, r²SCAN DFPT Γ-point phonons, permittivity and Born charges with their ground state (8 atoms, 75 k-points, further k-points of its own for the field's response): 32 s on 16 vCPUs (AMD EPYC).", "pydefect, finite-size charge corrections, 43 runs: 2 to 5 s each on 4 vCPUs (AMD EPYC), summing to 1.8 min.", "Its runs, timed or not, include those on the perfect crystal, and the semilocal search for the defect's structures."]}}